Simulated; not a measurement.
{"formula": "SrZn2O3", "space_group": "Immm", "property": "lattice thermal conductivity", "of": {"temperature_K": 300}, "method": {"name": "the phonons' Boltzmann equation with three-phonon, four-phonon and isotope scattering, and wave-like tunnelling between branches, on forces from r²SCAN", "program": "The DFT code, phono3py 4.13 and FourPhonon 1.3, with our own scripts for the force constants", "known_error": "In our test of r²SCAN near 300 K on 7 crystals with such strongly damped phonons, it was typically a factor of 1.4 from the measured value, and mostly too low."}, "notes": ["The crystal is taken as perfectly ordered, and any mixing of its elements on one kind of site, as in a solid solution, would usually lower the conductivity, and greatly if their masses differ widely.", "The conductivity is a mean over directions, for the perfect lattice as it is at 0 K, whether or not that survives to this temperature.", "The force constants were fitted to the forces in 156 randomly displaced supercells, with Born charges found by perturbation theory with r²SCAN.", "The strongest bonds set the cubic forces' share, which says little of a loosely held atom.", "The carriers' medians are weighted by the heat that each mode carries, and that of the free path needn't be the product of the other two. These medians follow whichever modes still carry the heat, so more scattering can raise them.", "Branches are counted from the lowest at each wavevector.", "The phonons' mesh has 1,950 wavevectors, and a listed mode's share of the heat is that of all its equivalent wavevectors together. The modes nearest Γ also stand for the longer waves that the mesh misses, so their shares, and those of the lowest frequencies, depend on the mesh.", "Tunnelling between branches is in the conductivity, and is left out of the shares of the heat and of the medians.", "The grains' walls are taken to scatter every phonon. The values by axis within one grain have the bulk crystal's tunnelling.", "An element's sites are numbered in the order in which the structure lists them.", "Wavevectors q are in the reciprocal axes of the conventional cell.", "The remaining notes are on the crystal's structure and ground state.", "The gap of an oxide of Zn, Cd, In or tetravalent Sn in r²SCAN is often half the real one."], "caution": "Some of these results are doubtful; see the notes after them.", "structure": {"cell": {"a": 3.322, "b": 4.261, "c": 10.433}, "sites": [["Sr", "2a", 0, 0, 0], ["Zn", "4i", 0, 0, 0.3119], ["O", "2c", 0.5, 0.5, 0], ["O", "4j", 0.5, 0, 0.1986]], "relaxed_in": "r²SCAN", "starting_structure": "a calculated one from the Open Quantum Materials Database"}, "values": {"conductivity_W_per_m_K": 4.5, "conductivity_by_axis_W_per_m_K": {"a": 4.5, "b": 5.0, "c": 4.1}, "isotopically_pure_conductivity_W_per_m_K": 4.6, "conductivity_in_100_nm_grains_W_per_m_K": 3.4, "conductivity_by_axis_within_one_100_nm_grain_W_per_m_K": {"a": 3.8, "b": 3.7, "c": 2.8}, "frequency_below_which_heat_is_carried_in_100_nm_grains_cm-1": {"50%": 94, "90%": 296}, "percent_of_heat_by_the_lowest_three_branches_in_100_nm_grains": 59, "lattice_thermal_diffusivity_mm2_per_s": 1.6, "isochoric_heat_capacity_MJ_per_m3_K": 2.87, "heat_carriers": {"median_free_path_nm": 15, "median_speed_km_per_s": 3.1, "median_lifetime_ps": 4.9, "percent_of_heat_capacity_that_carries_half_the_heat": 0.97}, "frequency_below_which_heat_is_carried_cm-1": {"50%": 72, "90%": 253}, "percent_of_heat_by_frequency_cm-1": {"0 to 50": 33, "50 to 100": 32, "100 to 150": 11, "150 to 200": 9, "200 to 250": 4, "250 to 300": 3, "300 to 350": 3, "over 350": 4}, "percent_of_heat_by_branch": {"1": 13, "2": 34, "3": 22, "4": 3, "5": 2, "6": 5, "7 to 18": 20}, "modes_that_carry_the_most_heat": [{"branch": 2, "at": "q = (0, 1/13, 0)", "equivalent_wavevectors": 2, "frequency_cm-1": 23, "speed_km_per_s": 3.7, "lifetime_ps": 150, "percent_of_heat": 5.1}, {"branch": 2, "at": "q = (0, 0, 1/5)", "equivalent_wavevectors": 2, "frequency_cm-1": 24, "speed_km_per_s": 3.7, "lifetime_ps": 140, "percent_of_heat": 4.8}, {"branch": 3, "at": "q = (0, 1/13, 1/5)", "equivalent_wavevectors": 4, "frequency_cm-1": 58, "speed_km_per_s": 6.4, "lifetime_ps": 18, "percent_of_heat": 3.3}, {"branch": 3, "at": "q = (0, 0, 1/5)", "equivalent_wavevectors": 2, "frequency_cm-1": 41, "speed_km_per_s": 6.4, "lifetime_ps": 24, "percent_of_heat": 2.5}, {"branch": 3, "at": "q = (1/15, 0, 0)", "equivalent_wavevectors": 2, "frequency_cm-1": 38, "speed_km_per_s": 5.5, "lifetime_ps": 26, "percent_of_heat": 2.2}, {"branch": 3, "at": "q = (1/15, 1/13, 1/5)", "equivalent_wavevectors": 8, "frequency_cm-1": 66, "speed_km_per_s": 5.7, "lifetime_ps": 7.1, "percent_of_heat": 1.8}, {"branch": 2, "at": "q = (1/15, 1/13, 1/5)", "equivalent_wavevectors": 8, "frequency_cm-1": 37, "speed_km_per_s": 3.3, "lifetime_ps": 20, "percent_of_heat": 1.7}, {"branch": 3, "at": "q = (1/15, 0, 1/5)", "equivalent_wavevectors": 4, "frequency_cm-1": 53, "speed_km_per_s": 5.6, "lifetime_ps": 11, "percent_of_heat": 1.6}], "heat_capacity_weighted_anharmonic_linewidth_percent_of_frequency": 5.0, "cubic_forces_at_classical_thermal_displacements_percent_of_harmonic": 20, "four_phonon_percent_of_heat_carrying_phonons_scattering": 10, "tunnelling_percent_of_conductivity": 10}, "ground_state": {"method": "r²SCAN", "program": "dft", "energy_above_hull_meV_per_atom": 33, "magnetic_order": "none"}, "notes_on_the_results": {"notes": ["The conductivity would be 11% higher without four-phonon scattering, and 1% lower in the relaxation-time approximation.", "Our own correction for the longest sound waves, which phono3py's mesh samples poorly, gives 12% of the conductivity.", "Tunnelling isn't calculated again for the mean values without four-phonon scattering, with one isotope of each element and in grains, but is held at 0.44 W/(m K).", "By the fitted force constants, the lowest optical mode at Γ is 96 cm⁻¹, moving the atoms mostly along a, with 46% of its kinetic energy on Sr, 32% on Zn and 22% on O (16% on O1); and the lowest mode of the waves that double the cell, at the zone-boundary point q = (0, 0, 1), is 65 cm⁻¹, moving the atoms mostly along a, with 64% of its kinetic energy on Sr and 30% on O (29% on O1).", "At 300 K its phonons are strongly damped. Heat then also shifts their frequencies, which is left out, and can change the value by a third or more.", "A separate calculation of its harmonic spectrum, by frozen waves, found no imaginary mode at its own wavevectors."]}, "run_times": {"this_property": ["Drawing of randomly displaced supercells: 1 s on 4 vCPUs (Intel Xeon).", "r²SCAN single point, 158 runs: from 7 s (18 atoms, 20 k-points) to 26 s (30 atoms, 20 k-points) on 4 vCPUs (AMD EPYC), summing to 38 min.", "r²SCAN single point, 2 runs (30 atoms, 36 k-points): 12 to 13 s each on 16 vCPUs (AMD EPYC).", "r²SCAN DFPT permittivity and Born charges with their ground state (6 atoms, 200 k-points, further k-points of its own for the field's response): 25 s on 4 vCPUs (Intel Xeon Platinum 8259CL).", "phono3py and FourPhonon, phonon Boltzmann transport with three-phonon scattering and randomly sampled four-phonon processes, after a fit of force constants to given forces (6 atoms, 1,950 three-phonon q-points): 4.4 min on 16 vCPUs (AMD EPYC).", "Together these used 3.8 vCPU-hours."]}}